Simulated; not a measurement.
{"formula": "Ba2InRuO6", "space_group": "Fm-3m", "property": "magnetocrystalline anisotropy and orbital moments", "method": {"name": "r²SCAN with spin–orbit coupling, in the projected form, by second variation", "program": "dft", "known_error": "On insulators with first-row d³ or high-spin d⁵ ions in our tests, it missed the measured anisotropy by up to 0.35 meV per magnetic atom. On eight of those in the DFT code, second variation missed by up to 0.13 meV, which was half of that crystal's measured value, and gave the wrong sign for one with a tiny anisotropy. r²SCAN has no unique form for spins that can tilt. On 60 random magnets with small cells, in the DFT code but with older PAW data and coarser k-meshes, the spin–orbit part in its multicollinear form, which we trust less, differed from the projected form's by a median of 21%, and had the other sign for 6. In the projected form, second variation came within 10% of self-consistent runs for 56 of the 58 of those that had both."}, "notes": ["These values belong to the calculated collinear order, which may well not be the real one, and another order would have others.", "With 4d and 5d ions we have set three insulators against measurements, whose sizes are uncertain by a factor of two or three. For SrRu₂O₆ and NaOsO₃ r²SCAN gave the measured easy axis, but a smaller size, by up to about five times, or fifteen with canting left out. For (NH₄)₂ReF₆, with rubidium standing in for its ammonium, it gave about twice the size that a powder's susceptibility suggests, and the other sign.", "The anisotropy is for 0 K, and includes the dipolar energy. We haven't tested the orbital moments against measurements.", "The remaining notes are on the crystal's structure and ground state.", "r²SCAN can choose the wrong magnetic order, or give one to a crystal that really has none."], "caution": "The crystal's structure or ground state is in some doubt; see the notes after the results.", "structure": {"cell": {"a": 8.216}, "sites": [["Ba", "8c", 0.25, 0.25, 0.25], ["In", "4a", 0, 0, 0], ["Ru", "4b", 0.5, 0.5, 0.5], ["O", "24e", 0.2614, 0, 0]], "relaxed_in": "r²SCAN", "starting_structure": "a calculated one from the Alexandria database"}, "values": {"anisotropy_constant_MJ_per_m3": 0.14, "anisotropy_energy_meV_per_magnetic_atom": 0.12, "easy_axis": "c", "direction_is_clear_of_the_known_error": false, "orbital_moments_μB": {"spins along c": {"Ru": -0.021, "O": 0.004}, "spins along a": {"Ru": -0.019, "O": 0.004}}}, "ground_state": {"method": "r²SCAN", "program": "dft", "energy_above_hull_meV_per_atom": 0, "magnetic_order": "antiferromagnetic"}, "notes_on_the_results": {"notes": ["In the calculated order, spins are opposed in 2/3 of the Ru–Ru pairs at 5.81 Å and in none at 8.22 Å. The real crystal's pattern can be another.", "Spin–orbit coupling is added to the collinear state by second variation. In r²SCAN the spin moments within atomic spheres are Ru ±1.56, O ±0.12 μB. Without spin–orbit coupling, and on a rough k-mesh, the gap is about 1.3 eV.", "The easy axis comes out as c. Spins at right angles to it, along a, cost 0.118 meV per magnetic atom more, so K = 0.136 MJ/m³, to within about 0.002 from the k-points and their smearing. In our tests on insulators semilocal functionals have missed by as much as this K, so which direction is easiest is in some doubt. The order has less symmetry than the crystal, and this is for the domain whose spins are reversed by the shortest step along [011] and kept by that along [110].", "In meV per magnetic atom, the energy along a less that along c is made of +0.129 from spin–orbit coupling in second variation and −0.011 from the dipolar fields between the atoms (without a sample's shape). Half the change in each element's spin–orbit energy is Ba +0.010, In +0.000, Ru +0.116, O +0.003. That splits what two elements cause together equally between them, and would add up to the first part if second order were exact.", "Orbital moments are means over a site's atoms, projected on orthogonalised (Löwdin) atomic orbitals, in second variation, and positive where parallel to the atom's spin.", "The dipolar part is summed over the spin density of the run without spin–orbit coupling. It leaves out each atom's field on itself, taking an atom to be all the points that lie nearest to it.", "In its projected form, r²SCAN sees the spin density only along the direction that is being tested, so a tilt of the spins away from that direction has no exchange field.", "The finest k-mesh has 256 points, with a smearing of 0.05 eV. The directions are compared by their free energies at that smearing. The PAW data and the cutoff, of 594 eV, are the defaults of the DFT code.", "The remaining notes are on the crystal's structure and ground state.", "Without a U, the gap in r²SCAN of a compound with moments on an open d shell can be several times too narrow.", "The ground state leaves out spin–orbit coupling, which is strong on Ru, and can change or remove the moments, and with them the order and any gap."]}, "run_times": {"this_property": ["r²SCAN single point (20 atoms, 32 k-points, spin-polarised): 14 s on 4 vCPUs (Intel Xeon).", "NumPy and SciPy, dipolar sum over the spin density: 11 s on 4 vCPUs (Intel Xeon).", "r²SCAN single point with force-theorem magnetic anisotropy, continued from the converged state, 2 runs (20 atoms, 32 k-points, spin-polarised): 45 s and 1.7 min (256-point k-mesh for the non-self-consistent bands) on 4 vCPUs (Intel Xeon).", "Together these used 11 vCPU-minutes."]}}